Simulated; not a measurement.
{"film": "amorphous InGaZnO₄ of low density (5.53 g/cm³)", "defect": "two H in an oxygen vacancy", "method": "Plane-wave PAW DFT in VASP 6.6.1, with the potentials In_d, Ga_d_GW, Zn, O and H, at 450 eV, in a periodic amorphous cell of about 72 metal atoms, made self-consistent at the one k-point (¼, ¼, ¼). Each run begins with a rough one in PBEsol, which in a charged cell gives a BRMIX warning, as it starts from neutral atoms. Every run is a single point at a structure that r²SCAN relaxed in our DFT code, in a cell that a learned potential had quenched. A defect's structure is a minimum from a search about one site. It needn't be the lowest there, nor its charge the stable one. The cell has one defect for about 100 O, and a uniform background cancels any charge. Its O are matched to the perfect film's by the least movement, which also names any vacant site, and a distance from the defect is from the nearest of that site and its H. r²SCAN and LAK are meta-GGAs, and HSE06 is a screened hybrid. A shift is a core electron's binding energy, as XPS sees it, less its element's mean in the perfect cell. An initial-state shift has no hole, and is that of the depth of r²SCAN's 1s level, for the metals too. A shift with the hole comes from the cost in total energy of taking an electron from one atom's O 1s, In 3d, Ga 2p or Zn 2p shell and out of the cell, while the valence electrons relax, without spin, and the atoms and the other core electrons are held. That cost less the 1s level's depth is set against its mean over eight O, or two atoms of that metal, drawn at random from the perfect cell, and the difference is added to the initial-state shift. A defect's cell is aligned with the perfect one on the levels of the half of the atoms that lie furthest from the defect. The atoms described are any hydroxyl's O, the nearest metal to any H on metal and, where electrons are trapped, the nearby metal or pair of metals whose spheres gain most s electrons in r²SCAN. Beside an H, those must also match the metals that hold the electrons in our DFT code. If that leaves no O or no metal, the most changed one is added, which is that within 4 Å whose 1s level the defect moves most, up or down. In, Ga and Zn count as bonded to O within 2.65, 2.35 and 2.5 Å, and to H within 2.45, 2.2 and 2.25, and H to O within 1.3.", "film's_making": "The film is modelled by 8 cubic, periodic and stoichiometric cells of 168 atoms, with no surface and no hydrogen of their own. A learned potential cooled each from a melt, at 10 K/ps from 1,900 to 700 K, in a swollen box that it then released, which left it less dense, with wider voids. r²SCAN relaxed the cells to zero pressure, though a cube keeps a shear stress of about 1 GPa, and aged them: it put a vacancy (neutral, and +2) or a proton at each O, or a hydride beside each metal atom, relaxed, undid that and relaxed again, and kept any form that was over 0.04 eV lower with no O–O or metal–metal bond. A wider search can still find lower ones. A sputtered or ALD film isn't made so, and its structure may differ.", "known_errors": "An initial-state shift can have the wrong sign beside a defect: in our first 450 or so defects, r²SCAN's hole added 0.4 to 1.0 eV at a hydroxyl, and took 0.3 to 1.0 eV from a metal with trapped electrons, 0.2 ± 0.1 from a hydride's metal and 0.1 ± 0.2 from an O beside a vacancy. Beside a charged defect that was alone, with no free carriers, the shifts would be roughly 0.2 eV higher for each positive charge and lower for each negative one, which can be 100% of them, and that isn't added. The few drawn atoms leave the zero of the shifts with a hole unsure by about 0.04 eV, or 8% of a shift of 0.5 eV. In five defects' cells, a cutoff of 600 eV or four k-points moved r²SCAN's shifts by at most 0.01 eV, or 2% of their mean size. Between gases, such shifts were within about 5% of those of PySCF with all electrons, though each metal had only two or three gases. No larger cell was tried, and no second code has repeated a film.", "lab_check": "Against hydroxyls' measured O 1s shifts in eight crystalline hydroxides and oxyhydroxides, r²SCAN's were 14% (0.16 eV) off on average, mostly too small, which passes our bar of 25%. LAK's and HSE06's were 12% off. In amorphous InGaZnO₄, ZnGa₂O₄ and ZnAl₂O₄, seven separations of O 1s from a metal's line, less the same in that metal's own oxide, were 92% (0.23 eV) off in r²SCAN, which misses that bar, though the sources themselves scatter by 0.1 to 0.3 eV. The shifts of metal–metal bonds in GaSe and InSe had the right sign and were 33% too small, but are too few for a test. No shift at a vacancy or a hydride was checked.", "series": "XPS shifts: pairs of H in oxygen vacancies in amorphous InGaZnO₄ of low density (5.53 g/cm³)", "cell": {"name": "cell 1, site 111", "atoms_with_no_defect": "In24 Ga24 Zn24 O96", "side_Å": 13.11, "film's_density_g/cm³": 5.53}, "charge": "+2", "hydrogen_is": "one H on metal and a hydroxyl", "metals_about_the_vacant_site_in_the_perfect_film": "InGa2", "atoms_within_4_Å_of_the_defect_or_described_below,_by_their_numbers_in_this_cell,_xyz_in_Å": "the vacant site: 0.13 0.15 0.02; H 167: 0.00 0.00 0.00; H 168: -2.37 -0.21 -0.22; O 95: -2.51 0.08 -1.14; Ga 35: 0.59 -1.37 0.58; In 12: -0.55 0.30 -2.11; O 94: -2.34 1.57 1.35; Zn 54: -3.04 2.07 -0.38; O 122: 0.13 2.15 -1.49; Ga 29: 1.35 2.33 -0.15; O 163: -4.33 -0.44 1.43; O 125: 1.20 -1.02 -2.18; In 8: -4.65 -0.49 -1.69; O 139: -0.30 -1.58 2.21; O 134: -0.14 -2.78 -0.37; O 154: 2.41 -1.51 0.62; O 105: 2.86 1.22 -0.21; O 114: 0.64 2.65 1.54; Zn 51: 2.81 -0.55 -1.07; Ga 24: -3.47 0.74 2.56; O 99: -4.90 1.61 -0.64; O 127: 1.87 0.11 2.87; Zn 62: -4.49 -2.37 1.21; O 112: -1.08 -1.55 -3.14; Ga 36: 0.16 -2.74 -2.20; Ga 40: -1.18 2.96 1.68; O 80: -5.36 -2.13 -0.54; O 102: -2.80 -3.52 1.42; O 137: -2.74 3.10 -2.01; Zn 61: -1.71 -3.99 -0.16; O 90: -4.06 -1.79 -3.30; Ga 41: 0.80 -1.11 3.64; In 18: -5.97 0.93 1.04; Ga 33: -2.55 -2.76 -3.28", "atoms": [{"line": "O 1s of atom 95", "is": "a hydroxyl's O", "neighbours_(and_how_many_O_each_metal_has)": "Zn at 2.19 Å (4 O), In at 2.20 Å (5 O), In at 2.28 Å (6 O); H at 0.971 Å", "from_the_defect_Å": 0.97, "in_the_perfect_film": "Zn at 1.98 Å (4 O), In at 2.11 Å (6 O), In at 2.13 Å (6 O), Zn at 2.19 Å (5 O)", "moved_from_there_Å": 0.58, "initial-state_shift_in_r²SCAN_eV": 1.26, "of_which_the_change_from_the_perfect_film_eV": 1.73, "shift_with_the_hole_eV": {"r²SCAN": 2.0, "LAK": 2.16, "HSE06": 2.05}}, {"line": "Ga 2p of atom 35", "is": "the nearest metal to an H on metal", "neighbours": "O at 1.82, 1.85 and 1.87 Å; H at 1.60 Å; nearest metal Zn at 2.88 Å", "from_the_defect_Å": 1.6, "in_the_perfect_film": "O at 1.81, 1.83, 1.85 and 1.86 Å; nearest metal Zn at 2.85 Å", "moved_from_there_Å": 0.12, "initial-state_shift_in_r²SCAN_eV": 0.26, "of_which_the_change_from_the_perfect_film_eV": 0.4, "shift_with_the_hole_eV": {"r²SCAN": 0.08, "LAK": 0.12, "HSE06": 0.09}}], "other_atoms_within_4_Å": {"columns": "the atom (and its neighbours), its distance from the defect in Å, its initial-state shift in r²SCAN, and the change in that from the perfect film, in eV", "rows": ["In 12 (5 O and 1 H, was 6 O) 2.20 0.73 0.78", "O 94 (Ga2Zn) 2.37 0.39 0.21", "Zn 54 (4 O) 2.38 0.32 0.59", "O 122 (InGaZn) 2.50 0.27 0.76", "Ga 29 (4 O) 2.51 0.18 0.25", "O 163 (InGaZn) 2.56 -0.31 0.08", "O 125 (InGaZn2) 2.69 0.52 0.24", "In 8 (6 O) 2.72 0.25 0.20", "O 139 (Ga3) 2.73 0.81 0.06", "O 134 (Ga2Zn) 2.81 0.27 -0.03", "O 154 (InGaZn) 2.88 -0.25 0.05", "O 105 (InGaZn, was In2GaZn) 2.94 0.18 -0.15", "O 114 (InGa2) 2.97 0.12 0.05", "Zn 51 (4 O) 2.98 -0.16 -0.08", "Ga 24 (4 O) 3.14 0.04 0.06", "O 99 (In3Zn) 3.14 0.03 0.26", "O 127 (In2Ga) 3.34 0.05 0.00", "Zn 62 (4 O) 3.35 -0.05 -0.05", "O 112 (InGa2Zn) 3.46 0.52 0.13", "Ga 36 (5 O) 3.52 0.51 0.08", "Ga 40 (4 O) 3.52 -0.23 0.07", "O 80 (In2Zn) 3.57 -0.17 -0.01", "O 102 (GaZn3) 3.72 1.11 -0.06", "O 137 (GaZn3) 3.78 0.57 0.42", "Zn 61 (4 O) 3.84 0.28 -0.01", "O 90 (InGaZn) 3.85 -0.07 0.06", "Ga 41 (4 O) 3.88 0.24 -0.02", "In 18 (5 O) 3.98 -0.18 0.10", "Ga 33 (4 O) 3.98 0.15 0.06"]}, "initial-state_shifts_in_r²SCAN_of_the_cell's_94_O_other_than_a_hydroxyl's": {"mean_change_from_the_perfect_film_of_the_16_within_4_Å_eV": 0.13, "greatest_eV": {"here": 1.11, "at_the_same_sites_in_the_perfect_film": 1.17}, "number_over_+0.8_eV": {"here": 2, "at_the_same_sites_in_the_perfect_film": 2}}, "rough_addition_to_the_shifts_beside_the_defect_if_it_were_alone,_with_no_background_or_free_carriers,_as_a_point_charge_in_the_film's_calculated_static_permittivity_eV": 0.47, "mean_seconds_for_one_hole_on_16_vCPUs,_with_the_last_two_starting_from_r²SCAN's_orbitals": {"the start in PBEsol": 248, "r²SCAN": 398, "LAK": 472, "HSE06": 2378}, "run_times": ["r²SCAN ground state, with core levels and field gradients, in VASP, 2 runs (168 to 169 atoms): 578 to 1,008 s each on 16 vCPUs (AMD EPYC, Intel Xeon).", "single points with a core hole in r²SCAN, then LAK, then HSE06, in VASP, 2 runs (169 atoms): 2,618 to 4,379 s each on 16 vCPUs (AMD EPYC).", "LAK ground state, with core levels and field gradients, in VASP (169 atoms): 917 s on 16 vCPUs (AMD EPYC).", "HSE06 ground state, with core levels and field gradients, in VASP (169 atoms): 2,775 s on 16 vCPUs (Intel Xeon)."]}